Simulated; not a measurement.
{"series": "on bare RuO₂(110): HfL₄ dissociates at its bond to L", "what_changes": "the ligand L", "about": "These values are gathered from the members' own records, and the series may have further members that aren't given here. A pair of members is compared in the methods that have both. The methods disagree on it if two put it in opposite orders, each by more than any stated margin, and it's otherwise too close to tell if one is within that margin. Signs are counted likewise. A percentage is null where the mean size is within the margin. Agreement between methods doesn't show that they're right.", "quantities": [{"quantity": "the adsorption energy, in eV", "methods_and_checks": ["Plane-wave PAW DFT on slabs in the DFT code, with no zero-point terms. A learned potential proposed the structures, r²SCAN+rVV10 converged them, and any other method is a single point on those. This sort of step missed our check against measurements. Against 10 barriers from the gas to the dissociation of H₂, CH₄ and NH₃ on elemental metals, derived from experiments, r²SCAN+rVV10 was off by 0.34 eV on average (55% of their mean size), and too low in 9. Of 24 differences over 0.3 eV between those cases, r²SCAN+rVV10 had the right sign in 24, and was off by 0.26 eV (35%) on average. Most of the references are for a rigid face, where ours relaxes. That of H₂ on Ru is on the way in from the gas, where ours is a later saddle. No precursor was checked. The methods' agreement is therefore also counted without them."], "members": [{"member": "Cl", "note": "Its own record lists a doubt.", "r²SCAN+rVV10": -3.3, "rev-vdW-DF2": -3.08, "RPBE": -1.1}, {"member": "NMe₂", "note": "Its own record lists a doubt.", "r²SCAN+rVV10": -4.8, "rev-vdW-DF2": -4.07, "RPBE": -0.25}], "agreement": {"margin": 0.03, "rev-vdW-DF2 against r²SCAN+rVV10": {"on_each_member's_sign": {"agree": 2, "disagree": 0}, "on_each_pair's_order": {"agree": 1, "disagree": 0}, "mean_difference": 0.475, "mean_absolute_difference_as_percent_of_the_mean_size": 11.7, "mean_absolute_difference_in_changes_between_members_as_percent_of_their_mean_size": 34.0}, "RPBE against r²SCAN+rVV10": {"on_each_member's_sign": {"agree": 2, "disagree": 0}, "on_each_pair's_order": {"agree": 0, "disagree": 1}, "mean_difference": 3.38, "mean_absolute_difference_as_percent_of_the_mean_size": 83.3, "mean_absolute_difference_in_changes_between_members_as_percent_of_their_mean_size": 156.7}}}, {"quantity": "the reaction energy, in eV", "methods_and_checks": ["Plane-wave PAW DFT on slabs in the DFT code, with no zero-point terms. A learned potential proposed the structures, r²SCAN+rVV10 converged them, and any other method is a single point on those. This sort of step missed our check against measurements. Against 10 barriers from the gas to the dissociation of H₂, CH₄ and NH₃ on elemental metals, derived from experiments, r²SCAN+rVV10 was off by 0.34 eV on average (55% of their mean size), and too low in 9. Of 24 differences over 0.3 eV between those cases, r²SCAN+rVV10 had the right sign in 24, and was off by 0.26 eV (35%) on average. Most of the references are for a rigid face, where ours relaxes. That of H₂ on Ru is on the way in from the gas, where ours is a later saddle. No precursor was checked. The methods' agreement is therefore also counted without them."], "members": [{"member": "Cl", "note": "Its own record lists a doubt.", "r²SCAN+rVV10": -4.36, "rev-vdW-DF2": -4.01, "RPBE": -1.83}, {"member": "NMe₂", "note": "Its own record lists a doubt.", "r²SCAN+rVV10": -6.49, "rev-vdW-DF2": -5.84, "RPBE": -1.72}], "agreement": {"margin": 0.03, "rev-vdW-DF2 against r²SCAN+rVV10": {"on_each_member's_sign": {"agree": 2, "disagree": 0}, "on_each_pair's_order": {"agree": 1, "disagree": 0}, "mean_difference": 0.5, "mean_absolute_difference_as_percent_of_the_mean_size": 9.2, "mean_absolute_difference_in_changes_between_members_as_percent_of_their_mean_size": 14.1}, "RPBE against r²SCAN+rVV10": {"on_each_member's_sign": {"agree": 2, "disagree": 0}, "on_each_pair's_order": {"agree": 0, "disagree": 1}, "mean_difference": 3.65, "mean_absolute_difference_as_percent_of_the_mean_size": 67.3, "mean_absolute_difference_in_changes_between_members_as_percent_of_their_mean_size": 105.2}}}]}